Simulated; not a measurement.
{"material": "amorphous La₅₃Zr₄₀Ta₇ oxide", "nominal_atomic_percent": {"La": 19.13, "O": 63.9, "Ta": 2.53, "Zr": 14.44}, "how_its_cells_were_made": "The learned potential PET-MAD-S 1.6 cooled 6 melts of about 102 atoms (starting temperature 4000 to 4400 K) at 88 to 280 K/ps, with its pressure corrected to DFT's, to 45% of their starting temperature, and then to 300 K in a few ps. VASP, in r²SCAN+rVV10 without spin, then relaxed each glass's atoms and volume at 0 K. Springs kept the hot anions from pairing. So fast a quench leaves more disorder than a real glass has, and the composition may really crystallise or unmix.", "cell": "Number 3 of 6. One cell's values scatter about the glass's.", "atoms_in_the_cell": {"La": 19, "O": 64, "Ta": 3, "Zr": 14}, "structure": {"method": "A learned potential's quench, last relaxed in r²SCAN+rVV10 by our DFT code.", "cubic_cell_side_angstrom": 11.471, "positions_angstrom": {"La": [[6.1, 8.33, 2.8], [9.14, 9.09, 0.29], [8.9, 8.05, 5.41], [2.58, 1.93, 2.26], [8.53, 1.74, 9.64], [11.47, 9.92, 7.93], [3.18, 4.18, 5.85], [0.47, 11.28, 0.1], [8.08, 5.39, 1.95], [0.16, 4.48, 0.2], [5.91, 7.57, 10.71], [6.27, 4.95, 8.24], [5.6, 1.95, 7.35], [0.01, 4.11, 3.75], [0.49, 6.52, 6.61], [3.8, 5.35, 1.82], [3.79, 10.91, 9.42], [9.37, 1.03, 5.99], [5.56, 10.22, 5.94]], "O": [[6.3, 11.3, 8.16], [7.69, 5.92, 9.71], [7.21, 4.05, 3.72], [7.27, 9.67, 4.35], [3.89, 3.76, 11.28], [0.2, 0.54, 6.83], [4.95, 6.21, 3.67], [6.11, 4.66, 1.0], [7.49, 10.15, 1.69], [3.7, 0.35, 6.94], [7.75, 5.67, 6.54], [7.84, 2.83, 7.13], [1.96, 2.25, 4.53], [4.24, 8.98, 4.41], [11.17, 6.19, 2.26], [1.31, 3.46, 9.88], [4.91, 6.29, 6.55], [1.88, 6.06, 10.9], [4.41, 7.6, 1.12], [7.35, 9.1, 7.06], [8.08, 8.48, 9.62], [1.72, 4.15, 1.85], [6.61, 3.09, 9.69], [0.22, 1.77, 1.87], [9.75, 10.4, 5.04], [1.33, 0.28, 9.32], [5.58, 1.64, 1.85], [4.2, 3.62, 8.28], [5.06, 1.01, 10.74], [1.98, 10.68, 4.78], [2.44, 8.07, 6.22], [9.72, 8.61, 2.85], [10.54, 6.76, 10.68], [8.73, 1.16, 3.36], [1.58, 5.35, 4.87], [4.46, 6.22, 9.4], [2.39, 9.32, 10.85], [10.31, 5.3, 8.1], [7.48, 7.45, 0.94], [10.21, 2.98, 5.33], [2.35, 5.57, 7.79], [2.44, 11.29, 1.23], [10.2, 5.64, 5.31], [7.65, 10.89, 10.47], [4.9, 10.42, 2.09], [10.08, 8.01, 7.51], [10.47, 1.78, 10.9], [5.52, 3.68, 5.67], [5.06, 9.82, 11.12], [10.21, 2.57, 8.06], [0.19, 8.75, 0.96], [9.22, 11.13, 8.14], [6.06, 1.0, 5.14], [4.54, 8.99, 8.25], [7.76, 1.83, 0.45], [9.94, 11.1, 1.47], [10.97, 9.5, 10.07], [1.86, 2.6, 7.22], [7.58, 6.77, 3.93], [2.1, 8.42, 2.66], [9.82, 3.81, 1.7], [0.41, 8.18, 4.56], [1.43, 8.03, 8.61], [4.2, 3.36, 3.37]], "Ta": [[0.01, 7.93, 2.67], [2.38, 8.91, 4.54], [7.73, 10.12, 8.63]], "Zr": [[9.35, 4.26, 6.65], [8.81, 10.63, 3.25], [3.63, 7.29, 7.75], [5.95, 2.48, 3.75], [6.14, 11.34, 0.68], [6.29, 5.51, 4.94], [9.35, 6.79, 9.09], [5.76, 2.9, 0.03], [0.56, 2.05, 8.62], [3.0, 4.59, 9.58], [3.43, 9.47, 1.14], [0.97, 7.87, 10.52], [9.64, 1.76, 1.5], [1.97, 0.93, 5.99]]}}, "density": {"method": "The volume that VASP's r²SCAN+rVV10 gave after the learned potential's quench.", "known_error": "It was 4% from the measured density (root mean square) in 45 oxide glasses and dense films.", "g_per_cm3": 6.03}, "thermal_conductivity": {"method": "Calculated by the harmonic theory of Allen and Feldman, in r²SCAN+rVV10 without spin, by our plane-wave PAW DFT code. That relaxed the cell's atoms again at its volume, to 0.003 eV/Å, and found its force constants by perturbation theory, at 500 eV and Γ. They were interpolated to 4×4×4 wavevectors, with the long-ranged forces of the Born charges. A mode's diffusivity sums its couplings to the others by the heat flux, and we gave that sum's delta function a Gaussian's standard deviation of 0.94 meV, which is four spacings of the lower half of the modes. The modes have Bose–Einstein statistics, and the structure is frozen at every temperature. Anharmonicity, the long free paths of sound waves, any electrons' heat and a film's interfaces are left out.", "known_error": "It usually reads low, and it failed its check on films. For about 55 bulk oxide glasses at room temperature, it gave a median 0.8 of the measured value, and 0.65 to 1.1 for eight in ten. About a quarter of those were measured as diffusivities, which we multiplied by our own heat capacities. For 19 oxide and nitride films the median was 0.8 too, but that range was 0.5 to 1.6, and it predicted the changes between one laboratory's films no better than assuming none. In–Zn and In–Ga–Zn oxides read 0.45 to 0.75, and no oxide of Hf or Zr could be checked. Other temperatures are nearly unchecked, and the cold values can be much lower still, as Si₃N₄'s was at 100 K.", "at_300_k_w_per_m_k": 0.784, "along_x_y_and_z_at_300_k_w_per_m_k": [0.781, 0.788, 0.783], "by_temperature_w_per_m_k": {"100 K": 0.419, "150 K": 0.567, "200 K": 0.669, "250 K": 0.738, "300 K": 0.784, "400 K": 0.84, "500 K": 0.87, "600 K": 0.888}}, "dielectric_response": {"method": "Perturbation theory in r²SCAN+rVV10 by our DFT code, on a shifted 2×2×2 mesh, with the ions' part from the harmonic modes at Γ. One soft mode can dominate that part in a cell.", "known_error": "These weren't themselves checked against measurements. In 356 oxide cells both constants were a median 2% above those of a method in VASP, whose static constant erred by about 25% against measured oxides. That one was 1.6 to 1.8 times too high for five of nine films with much La or Zr, and only 0.4 to 0.6 of the four highest measured constants, those of Nb₂O₅, SrTa₂O₆, LaLuO₃ and a bismuth borate.", "electronic_dielectric_constant": 4.29, "static_dielectric_constant": 22.9, "mean_born_charges_e": {"La": 4.18, "O": -2.57, "Ta": 5.21, "Zr": 4.96}}, "notes_on_the_results": {"remarks": ["1 of the 6 melts showed Bragg peaks at first, and ended amorphous only when cooled again, faster."]}, "run_times": ["r²SCAN+rVV10 relaxation, perturbation theory with a field and Allen–Feldman sums in our DFT code (100 atoms): 614 s on 16 vCPUs (AMD EPYC)."]}